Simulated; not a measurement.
{"formula": "Ce2USe6", "space_group": "P-62m", "property": "a calculation that gave no result", "of": {"calculation": "relaxation and ground state"}, "method": {"name": "r²SCAN", "program": "dft"}, "structure": {"left_out_as_possibly_compressed": true, "relaxed_in": null, "starting_structure": "a calculated one from the Alexandria database"}, "notes_on_the_results": {"notes": ["The electrons settled in another state when the bands were calculated."]}, "run_times": {"relaxation_and_ground_state": ["The learned potential PET-OMat, first guess at the structure, which DFT may not use (9 atoms): 10 s on 4 vCPUs (AMD EPYC).", "r²SCAN single point, 15 runs (9 atoms, spin-polarised): from 85 s (112 k-points, light settings) to 11 min (576 k-points) on 4 vCPUs (Intel Xeon), summing to 71 min.", "r²SCAN single point, 9 runs (spin-polarised): from 36 s (18 atoms, 5×5×5 k-mesh, light settings) to 9.9 min (18 atoms, 288 k-points) on 16 vCPUs, summing to 42 min.", "r²SCAN relaxation, 5 runs (spin-polarised): from 2.3 min (18 atoms, 5×5×5 k-mesh, 5 steps) to 9.8 min (9 atoms, 576 k-points, 5 steps) on 16 vCPUs, summing to 24 min.", "r²SCAN relaxation (18 atoms, 5×5×5 k-mesh, spin-polarised, 5 steps): 32 min on 32 vCPUs (Intel Xeon).", "r²SCAN single point (9 atoms, 250 k-points, light settings): 14 s on 4 vCPUs (Intel Xeon).", "r²SCAN single point, 5 runs (18 atoms, spin-polarised): from 20 s (4×4×4 k-mesh, light settings) to 2.6 min (288 k-points) on 16 vCPUs (Intel Xeon), summing to 6.2 min.", "r²SCAN relaxation, with its SCF unconverged (18 atoms, 5×5×5 k-mesh, spin-polarised): 5.9 min on 16 vCPUs (Intel Xeon).", "r²SCAN single point with band energies, 5 runs (9 atoms, 576 k-points, bands at 142 k-points, spin-polarised): 4.0 to 11 min each on 16 vCPUs (Intel Xeon), summing to 37 min.", "Together these used 53 vCPU-hours."]}}